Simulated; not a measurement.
{"formula": "Mg2RhIr2Zn5", "space_group": "P4/mbm", "property": "Mössbauer parameters", "of": {"nucleus": "193Ir"}, "method": {"name": "r²SCAN", "program": "dft", "known_error": "These runs use's own PAW data, which differ from the ground state's."}, "notes": ["Spin–orbit coupling is left out, which can move the gradients at and beside Ir. In our tests it moved some heavy elements' by next to nothing, and Bi's in Bi₂Se₃ by over half."], "values": {"sites": {"Ir": {"isomer_shift_mm_per_s": -0.17, "quadrupole_splitting_mm_per_s": -1.56, "Vzz_1e21_V_per_m2": -9.36, "asymmetry": 0.7, "Vzz_axis": "at right angles to c (towards a neighbouring Mg)"}}}, "structure": {"cell": {"a": 8.901, "c": 3.889}, "sites": [["Mg", "4g", 0.1702, 0.6702, 0], ["Rh", "2a", 0, 0, 0], ["Ir", "4g", 0.3737, 0.8737, 0], ["Zn", "2c", 0, 0.5, 0.5], ["Zn", "8j", 0.0705, 0.1946, 0.5]], "relaxed_in": "r²SCAN", "starting_structure": "a calculated one from the Alexandria database"}, "ground_state": {"method": "r²SCAN", "program": "dft", "energy_above_hull_meV_per_atom": 78, "magnetic_order": "none"}, "notes_on_the_results": {"notes": ["The parameters are for atoms at rest. Velocities are for the γ ray of 73 keV. The splitting has the sign of eQVzz, for the ground level's tabulated quadrupole moment Q of +751 mb (Stone, IAEA, INDC(NDS)-0833, 2021).", "By Löwdin's projections in the DFT code, Ir's d orbitals hold 8.75 electrons, and dxy + dx²−y² − (dxz + dyz)/2 − dz² is −0.03, with z along the axis of Vzz. These counts move charge from anions to cations, so they compare only between sites with like neighbours, and to about 0.03 electron. A positive imbalance makes Vzz more positive, but uneven p orbitals, which aren't counted, often outweigh it.", "The isomer shift is against Ir metal, from the density at the nucleus by a straight line that is fitted to the measured shifts of 7 sites. So few sites make the known error itself unsure, and five of them are complex ions, which we calculated in salts of our own choice."]}, "run_times": {"this_property": ["r²SCAN single point with electric field gradients (20 atoms, 600 k-points): 45 s on 4 vCPUs (Intel Xeon).", "r²SCAN single point with electric field gradients on a coarser k-mesh as a check (20 atoms, 288 k-points): 25 s on 4 vCPUs (Intel Xeon).", "r²SCAN single point (20 atoms, 288 k-points): 30 s on 16 vCPUs (Intel Xeon).", "Together these used 13 vCPU-minutes."]}}